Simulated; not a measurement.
{"formula": "Ta2W", "space_group": "C2/m", "property": "relaxed structure and formation energy", "method": {"name": "r²SCAN", "program": "dft", "known_error": "On alloys and other crystals with few anions or none in our tests, it missed measured formation enthalpies by 0.05 eV per atom and volumes by 1.5% on average. Its competing phases and elements may have used any of our builds. Put on one zero, their energies agreed within 0.13 meV per atom in nine of ten, but about one magnetic run in fifty ended in another state."}, "notes": ["A learned potential took the relaxation's first steps, and DFT finished it. No distortion of lower symmetry was looked for, except any that an order of spins or orbitals brings, so the crystal may be unstable against one.", "The values with spin–orbit coupling rest on a further run, with no atom moved. All the others leave it out.", "The hull is built from a list of measured and predicted phases of these elements, in the same method. Most of those were relaxed by a learned potential and then loosely by DFT, which in a few left the potential's cell as it was.", "In our tests the cohesive energies of 22 transition metals missed by 0.4 eV per atom on average, and a compound carries its elements' errors in proportion.", "The states at the Fermi level are averaged over about 0.1 eV.", "A label such as Ta1 counts that element's sites, in the structure's order.", "The formation energy is relative to bcc Ta and bcc W."], "structure": {"cell": {"a": 10.341, "b": 3.23, "c": 6.553, "beta": 109.12}, "sites": [["Ta", "4i", 0.0018, 0, 0.2419], ["Ta", "4i", 0.3307, 0, 0.4102], ["W", "4i", 0.3295, 0, 0.9188]], "relaxed_in": "r²SCAN", "before_relaxation": {"source": "a calculated one from the Alexandria database", "space_group": "C2/m", "cell": {"a": 10.354, "b": 3.254, "c": 6.565, "beta": 108.97}, "sites": [["Ta", "4i", 0.0014, 0, 0.2427], ["Ta", "4i", 0.3311, 0, 0.4111], ["W", "4i", 0.3301, 0, 0.9186]]}}, "values": {"formation_energy_eV_per_atom": -0.061, "energy_above_hull_meV_per_atom": 18, "cohesive_energy_eV_per_atom": 8.02, "band_gap_eV": 0.0, "states_at_fermi_level_per_eV_per_atom": 0.9, "unenhanced_sommerfeld_coefficient_mJ_per_K2_per_mol_of_atoms": 2.11, "density_g_per_cm3": 17.53, "volume_Å3_per_atom": 17.23, "magnetic_order": "none", "formation_energy_with_spin_orbit_eV_per_atom": -0.059, "band_gap_with_spin_orbit_eV": 0.0, "states_at_fermi_level_with_spin_orbit_per_eV_per_atom": 0.92, "dimensions_of_bonding": 3, "is_polar": false, "nearest_neighbours_Å": {"W–W": 2.76, "Ta–W": 2.77}, "neighbours": {"Ta1": "5 W (2 at 2.79, 2 at 2.82 and 1 at 3.24 Å) and 9 Ta at 2.87 to 3.39 Å", "Ta2": "4 W (2 at 2.77, 1 at 3.22 and 1 at 3.34 Å) and 10 Ta (6 at 2.84 to 2.87 and 4 at 3.21 to 3.31 Å)", "W": "5 W (2 at 2.76, 2 at 3.23 and 1 at 3.33 Å) and 9 Ta (6 at 2.77 to 2.82 and 3 at 3.22 to 3.34 Å)"}, "lowest_mixture_of_other_formulas": [{"formula": "Ta3W", "space_group": "Immm", "share_of_atoms": 0.667, "formation_energy_eV_per_atom": -0.064, "structure_is_from": "Alexandria"}, {"formula": "TaW", "space_group": "Imma", "share_of_atoms": 0.333, "formation_energy_eV_per_atom": -0.107, "structure_is_from": "OQMD"}], "energy_above_that_mixture_meV_per_atom": 17}, "notes_on_the_results": {"notes": ["The crystal lies 18 meV per atom above another structure of this formula, one from Alexandria in space group I4/mmm. That structure has a formation energy of −0.079 eV per atom and 17.2 Å³ per atom, and is listed with 3 atoms in its primitive cell. On its own mesh of k-points, that structure's gap is zero in r²SCAN.", "No lower state came from starting with parallel or opposed spins."]}, "run_times": {"relaxation_and_ground_state": ["The learned potential PET-MAD, first guess at the structure, which DFT may not use (6 atoms): 12 s on 4 vCPUs (AMD EPYC).", "r²SCAN single point, 17 runs (6 atoms): from 5 s (108 k-points, spin-polarised) to 14 s (392 k-points, spin-polarised, light settings) on 4 vCPUs (AMD EPYC), summing to 2.6 min.", "r²SCAN single point, 2 runs (12 atoms, spin-polarised, light settings): 15 s (225 k-points) and 43 s (216 k-points) on 16 vCPUs (Intel Xeon).", "r²SCAN relaxation, 2 runs (6 atoms): 8 s (432 k-points, 6 steps) and 9 s (972 k-points, 5 steps) on 16 vCPUs.", "r²SCAN single point with band energies (6 atoms, 480 k-points, bands at 577 k-points): 6 s on 16 vCPUs (AMD EPYC).", "r²SCAN single point with density of states (6 atoms, 225 k-points, 1,800-point k-mesh for the density of states): 6 s on 16 vCPUs (AMD EPYC).", "r²SCAN+SOC single point with density of states (6 atoms, 225 k-points, 1,800-point k-mesh for the density of states): 28 s on 16 vCPUs (Intel Xeon).", "Together these used 42 vCPU-minutes."]}}